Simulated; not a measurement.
{"formula": "CrRu4Al3", "space_group": "P4/mmm", "property": "magnetocrystalline anisotropy and orbital moments", "method": {"name": "r²SCAN with spin–orbit coupling, in the projected form, by second variation, summed by tetrahedra", "program": "dft", "known_error": "On 20 ferromagnetic metals in our tests, given their measured structures and orders, it had the measured easy direction for 16 and the anisotropy constant within a factor of two for 10, but another order can reverse its sign. r²SCAN has no unique form for spins that can tilt. On 60 random magnets with small cells, in the DFT code but with smearing, older PAW data and coarser k-meshes, the spin–orbit part in its multicollinear form, which we trust less, differed from the projected form's by a median of 21%, and had the other sign for 6. In the projected form, second variation came within 10% of self-consistent runs for 56 of the 58 of those that had both."}, "notes": ["The anisotropy is for 0 K, and includes the dipolar energy. We haven't tested the orbital moments against measurements.", "An element's sites are numbered as they come in the structure.", "The remaining notes are on the crystal's structure and ground state.", "r²SCAN puts the magnetic metals Cr, Fe and Co too low in energy beside many of their compounds, so one that has been made can seem unstable, most of all where that element is among its competing phases.", "r²SCAN can give a metal moments that are too large, or that the real one lacks, and can choose the wrong order."], "caution": "The crystal's structure or ground state is in some doubt; see the notes after the results.", "values": {"anisotropy_constant_MJ_per_m3": 1.36, "anisotropy_energy_meV_per_magnetic_atom": 0.9, "easy_axis": "c", "direction_is_clear_of_the_k_point_error": true, "orbital_moments_μB": {"spins along c": {"Cr": 0.02, "Ru1": 0.04, "Ru2": 0.005}, "spins along a": {"Cr": 0.002, "Ru1": 0.029, "Ru2": 0.004}}}, "structure": {"cell": {"a": 2.965, "c": 12.006}, "sites": [["Cr", "1a", 0, 0, 0], ["Ru", "2h", 0.5, 0.5, 0.1232], ["Ru", "2h", 0.5, 0.5, 0.3742], ["Al", "1b", 0, 0, 0.5], ["Al", "2g", 0, 0, 0.2528]], "relaxed_in": "r²SCAN", "starting_structure": "a calculated one from the Alexandria database"}, "ground_state": {"method": "r²SCAN", "program": "dft", "energy_above_hull_meV_per_atom": 14, "magnetic_order": "antiferromagnetic", "kind_of_order_is_decided_in_this_method": false}, "notes_on_the_results": {"notes": ["In the calculated order, spins are parallel out to 11.86 Å, and opposed in all of the Cr–Cr pairs at 12.01 Å and in none at 12.23 Å. The real crystal's pattern can be another.", "Spin–orbit coupling is added to the collinear state by second variation. In r²SCAN the spin moments within atomic spheres are Cr ±1.94, Ru1 ±0.29, Ru2 ±0.05 μB.", "The easy axis is c. Spins at right angles to it, along a, cost 0.90 meV per magnetic atom more, so K = 1.36 MJ/m³, to within about 0.12 from the k-points and how they are summed.", "In meV per magnetic atom, the energy along a less that along c is made of +0.78 from spin–orbit coupling in second variation with smearing, +0.15 from removing the smearing and −0.04 from the dipolar fields between the atoms (without a sample's shape). Half the change in each element's spin–orbit energy is Cr −0.17, Ru +0.91, Al +0.00. That splits what two elements cause together equally between them, and would add up to the first part if second order were exact.", "Orbital moments are means over a site's atoms, projected on orthogonalised (Löwdin) atomic orbitals, in second variation, and positive where parallel to the atom's spin.", "The dipolar part is summed over the spin density of the run without spin–orbit coupling. It leaves out each atom's field on itself, taking an atom to be all the points that lie nearest to it.", "In its projected form, r²SCAN sees the spin density only along the direction that is being tested, so a tilt of the spins away from that direction has no exchange field.", "The finest k-mesh has 5,292 points. The directions' energies are summed on it by tetrahedra, which have no smearing but converge more slowly with the k-mesh. The density, the spin and orbital moments and the elements' shares have a Gaussian smearing of 0.1 eV. The PAW data and the cutoff, of 528 eV, are the defaults of the DFT code.", "The remaining notes are on the crystal's structure and ground state.", "The magnetic order is undecided, since the lowest states are too close to rank with confidence."]}, "run_times": {"this_property": ["r²SCAN single point (16 atoms, 196 k-points, spin-polarised): 37 s on 4 vCPUs (Intel Xeon).", "NumPy and SciPy, dipolar sum over the spin density: 10 s on 4 vCPUs (Intel Xeon).", "r²SCAN single point with force-theorem magnetic anisotropy, continued from the converged state, 3 runs (16 atoms, 196 k-points, spin-polarised): from 2.7 min to 12 min (5,292-point k-mesh for the non-self-consistent bands) on 4 vCPUs (Intel Xeon), summing to 21 min.", "Together these used 88 vCPU-minutes."]}}